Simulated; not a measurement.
{"formula": "CsSb(PO4)2", "space_group": "P-3", "property": "lattice thermal conductivity", "of": {"temperature_K": 300}, "method": {"name": "the phonons' Boltzmann equation with three-phonon, four-phonon and isotope scattering, and wave-like tunnelling between branches, on forces from r²SCAN", "program": "The DFT code, phono3py 4.13 and FourPhonon 1.3, with our own scripts for the force constants", "known_error": "In our test of r²SCAN near 300 K on 44 crystals that are bonded in three dimensions, it lay typically 13% above single crystals' measured values and 50% above polycrystals', and one in ten was off by a factor of 2."}, "notes": ["The conductivity is a mean over directions, for the perfect lattice as it is at 0 K, whether or not that survives to this temperature.", "The force constants were fitted to the forces in 118 randomly displaced supercells, with Born charges found by perturbation theory with r²SCAN.", "The strongest bonds set the cubic forces' share, which says little of a loosely held atom.", "The carriers' medians are weighted by the heat that each mode carries, and that of the free path needn't be the product of the other two. These medians follow whichever modes still carry the heat, so more scattering can raise them.", "The carriers' speed along a direction is only its part that way, and the figures that name no direction are of the mean.", "Branches are counted from the lowest at each wavevector.", "The phonons' mesh has 847 wavevectors, and a listed mode's share of the heat is that of all its equivalent wavevectors together. The modes nearest Γ also stand for the longer waves that the mesh misses, so their shares, and those of the lowest frequencies, depend on the mesh. The four-phonon rates are sampled at random, so the lifetime and share of a mode that is scattered mostly that way can be far off.", "Tunnelling between branches is in the conductivity, and is left out of the shares of the heat and of the medians.", "An element's sites are numbered in the order in which the structure lists them.", "Wavevectors q are in the reciprocal axes of the conventional cell.", "The values leave out spin–orbit coupling.", "The remaining notes are on the crystal's structure and ground state.", "The gap in r²SCAN is typically 20 to 30% too narrow, by our tests."], "values": {"conductivity_W_per_m_K": 2.3, "conductivity_by_axis_W_per_m_K": {"a": 3.0, "b": 3.0, "c": 0.98}, "isotopically_pure_conductivity_W_per_m_K": 2.3, "conductivity_in_100_nm_grains_W_per_m_K": 1.9, "conductivity_by_axis_within_one_100_nm_grain_W_per_m_K": {"a": 2.5, "b": 2.5, "c": 0.73}, "frequency_below_which_heat_is_carried_in_100_nm_grains_cm-1": {"50%": 79, "90%": 273}, "percent_of_heat_by_the_lowest_three_branches_in_100_nm_grains": 41, "lattice_thermal_diffusivity_mm2_per_s": 1.3, "isochoric_heat_capacity_MJ_per_m3_K": 1.76, "heat_carriers": {"median_free_path_nm": 9.7, "median_speed_km_per_s": 2.4, "median_lifetime_ps": 4.9, "percent_of_heat_capacity_that_carries_half_the_heat": 2.7}, "heat_carriers_along_the_best_direction": {"median_speed_km_per_s": 1.8, "median_lifetime_ps": 4.2, "percent_of_heat_capacity_that_carries_half_the_heat": 1.7}, "heat_carriers_along_the_worst_direction": {"median_speed_km_per_s": 1.4, "median_lifetime_ps": 9.2, "percent_of_heat_capacity_that_carries_half_the_heat": 0.39}, "frequency_below_which_heat_is_carried_cm-1": {"50%": 58, "90%": 259}, "percent_of_heat_by_frequency_cm-1": {"0 to 50": 45, "50 to 100": 23, "100 to 150": 13, "150 to 200": 4, "200 to 250": 4, "250 to 300": 4, "300 to 350": 1, "350 to 400": 1, "over 400": 5}, "percent_of_heat_by_branch": {"1": 13, "2": 15, "3": 24, "4": 3, "5": 12, "6": 14, "7 to 36": 20}, "modes_that_carry_the_most_heat": [{"branch": 3, "at": "q = (1/11, 0, 0)", "equivalent_wavevectors": 6, "frequency_cm-1": 34, "speed_km_per_s": 4.1, "lifetime_ps": 36, "percent_of_heat": 8.7}, {"branch": 2, "at": "q = (1/11, 0, 0)", "equivalent_wavevectors": 6, "frequency_cm-1": 24, "speed_km_per_s": 2.8, "lifetime_ps": 58, "percent_of_heat": 6.7}, {"branch": 3, "at": "q = (0, 0, 1/7)", "equivalent_wavevectors": 2, "frequency_cm-1": 16, "speed_km_per_s": 3.0, "lifetime_ps": 86, "percent_of_heat": 2.7}, {"branch": 3, "at": "q = (0, 1/11, 1/7)", "equivalent_wavevectors": 6, "frequency_cm-1": 39, "speed_km_per_s": 4.0, "lifetime_ps": 11, "percent_of_heat": 2.1}, {"branch": 3, "at": "q = (1/11, 0, 1/7)", "equivalent_wavevectors": 6, "frequency_cm-1": 38, "speed_km_per_s": 3.8, "lifetime_ps": 11, "percent_of_heat": 1.8}, {"branch": 2, "at": "q = (1/11, 0, 1/7)", "equivalent_wavevectors": 6, "frequency_cm-1": 27, "speed_km_per_s": 2.8, "lifetime_ps": 17, "percent_of_heat": 1.5}, {"branch": 2, "at": "q = (0, 1/11, 1/7)", "equivalent_wavevectors": 6, "frequency_cm-1": 26, "speed_km_per_s": 2.6, "lifetime_ps": 19, "percent_of_heat": 1.5}, {"branch": 3, "at": "q = (0, 1/11, 2/7)", "equivalent_wavevectors": 6, "frequency_cm-1": 47, "speed_km_per_s": 3.6, "lifetime_ps": 8.8, "percent_of_heat": 1.0}], "heat_capacity_weighted_anharmonic_linewidth_percent_of_frequency": 2.2, "cubic_forces_at_classical_thermal_displacements_percent_of_harmonic": 13, "four_phonon_percent_of_heat_carrying_phonons_scattering": 17, "tunnelling_percent_of_conductivity": 7}, "structure": {"cell": {"a": 4.851, "c": 9.269}, "sites": [["Cs", "1a", 0, 0, 0], ["Sb", "1b", 0, 0, 0.5], ["P", "2d", "1/3", "2/3", 0.3123], ["O", "2d", "1/3", "2/3", 0.1528], ["O", "6g", 0.0551, 0.3498, 0.3745]], "relaxed_in": "r²SCAN", "starting_structure": "a measured one from the Crystallography Open Database"}, "ground_state": {"method": "r²SCAN", "program": "dft", "energy_above_hull_meV_per_atom": 0, "magnetic_order": "none"}, "notes_on_the_results": {"notes": ["The conductivity would be 27% higher without four-phonon scattering, and 1% lower in the relaxation-time approximation.", "Our own correction for the longest sound waves, which phono3py's mesh samples poorly, gives 11% of the conductivity.", "The grains' walls are taken to scatter every phonon. The conductivity in grains includes 0.17 W/(m K) of tunnelling, which was calculated again with the walls' scattering added to the modes' widths. The values by axis within one grain include tunnelling.", "Tunnelling isn't calculated again for the mean values without four-phonon scattering and with one isotope of each element, but is held at 0.17 W/(m K).", "By the fitted force constants, the lowest optical mode at Γ is 58 cm⁻¹, moving the atoms mostly perpendicular to c, with 68% of its kinetic energy on Cs, 14% on O (13% on O2) and 13% on Sb; and the lowest mode of the waves that double the cell, at A, is 37 cm⁻¹, moving the atoms mostly perpendicular to c, with 41% of its kinetic energy on Sb, 40% on O (34% on O2) and 19% on P. Under 40 cm⁻¹ the fit can be off by tens of cm⁻¹, and can hide a weak instability. A mode can be low because its atoms are heavy, so these shares needn't show which atom is held most loosely.", "A separate calculation of its harmonic spectrum, by frozen waves, found no imaginary mode at its own wavevectors."]}, "run_times": {"this_property": ["Drawing of randomly displaced supercells: 2 s on 4 vCPUs (AMD EPYC).", "r²SCAN single point, 72 runs: from 11 s (36 atoms, 6 k-points) to 26 s (60 atoms, 4 k-points) on 4 vCPUs (AMD EPYC), summing to 22 min.", "r²SCAN single point, 50 runs: from 7 s to 12 s (both of those: 48 atoms, 2×2×2 k-mesh) on 16 vCPUs (AMD EPYC), summing to 7.2 min.", "r²SCAN DFPT permittivity and Born charges with their ground state (12 atoms, 75 k-points, further k-points of its own for the field's response): 12 s on 16 vCPUs (AMD EPYC).", "phono3py and FourPhonon, phonon Boltzmann transport with three-phonon scattering and randomly sampled four-phonon processes, after a fit of force constants to given forces (12 atoms, 847 three-phonon q-points): 4.9 min on 16 vCPUs (AMD EPYC).", "Together these used 4.8 vCPU-hours."]}}